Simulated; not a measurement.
{"material": "amorphous Nb₅₁Bi₄₀Hf₉ oxide", "family": "optical oxide films and glasses", "design": {"base": "Nb", "second": "Hf", "second_percent": 9, "third": "Bi", "third_percent": 40, "fourth": null, "fourth_percent": 0}, "nominal_atomic_percent": {"Bi": 13.09, "Hf": 2.95, "Nb": 16.69, "O": 67.27}, "method": "The learned potential PET-MAD-S 1.6 cooled 6 melts of about 101 atoms (starting temperature 3800 to 4300 K) at 84 to 95 K/ps, with its pressure corrected to DFT's, to 45% of their starting temperature, and then to 300 K in a few ps. r²SCAN+rVV10 then relaxed each glass's atoms and volume at 0 K. Springs kept the hot anions from pairing. So fast a quench leaves more disorder than a real glass has, and the composition may really crystallise or unmix. VASP then calculated the cells in r²SCAN+rVV10 at one k-point, without spin. A cell counts as relaxed if no force is over 0.15 eV/Å. A learned potential proposes how the ions follow a strain or a field, and directions in which it slides are pinned. That can leave one cell's modulus a fifth too high. The moduli are Voigt's averages, an upper bound. Neighbours are counted within 1.32 times the cation's usual distance to its three nearest anions, and their means are over the cations. The mean bond length averages each kind of bond's median. The formation energy is from the elements' crystals and molecules, whose runs had their own cutoff and k-meshes, with no correction. The electrons' responses are plain r²SCAN's. The spectrum is of independent electrons on a finer mesh, with the empty bands raised by HSE06's shift. Tauc's line is fitted where α is 30,000 to 200,000 per cm, and no gap is given where it ends well below the cells' lowest transitions. The index is at 633 nm, from ε∞ in a finite field, with that spectrum's dispersion.", "check_against_measurements": {"summary": "Against measurements on dense films and bulk glasses of oxides and oxynitrides, this method's mean error, and its root-mean-square error in a change, were: density 1% low and 5% (45 cases); Young's modulus 18% low and 21% (29 cases); index 1% high and 3% (34 cases); dielectric constant κ 3% low and 37% (76 cases); Tauc gap 13% low and 23% (31 cases, and 1 with no value). Over amorphous materials of all sorts, they were 1% high and 2% for 50 bond lengths, and 1% high and 13% for 53 coordination numbers. No formation energy or thermal conductivity was compared.", "properties": {"density": {"bar": "met", "least_change_taken_as_resolved": "12%"}, "Young's modulus": {"bar": "missed, with an error in a change of 21% (23% among films), against a bar of 11% and 64% for predicting no change", "least_change_taken_as_resolved": "26%"}, "refractive index": {"bar": "missed, with an error in a change of 4.1% among films, against a bar of 3.5% and 19% for predicting no change", "least_change_taken_as_resolved": "7%"}, "dielectric constant κ": {"bar": "missed, with an error in a change of 37% (45% among films), against a bar of 15% and 90% for predicting no change", "least_change_taken_as_resolved": "57%"}, "Tauc gap": {"bar": "missed, with an error in a change of 23%, against a bar of 9% and 39% for predicting no change", "least_change_taken_as_resolved": "26%"}, "mean bond length": {"bar": "missed, with an error in a change of 2.7% among films, against a bar of 2% and 22% for predicting no change", "least_change_taken_as_resolved": "4%"}, "mean coordination number": {"bar": "missed, with an error in a change of 13% (15% among films), against a bar of 10% and 69% for predicting no change", "least_change_taken_as_resolved": "17%"}}}, "density_g_per_cm3": {"mean": 6.422, "standard_error": 0.083, "cells": 6}, "youngs_modulus_gpa": {"mean": 61.349, "standard_error": 4.273, "cells": 6}, "mean_coordination": {"mean": 5.677, "standard_error": 0.067, "cells": 6}, "mean_bond_length_angstrom": {"mean": 2.117, "standard_error": 0.006, "cells": 6}, "formation_energy_ev_per_atom": {"mean": -2.452, "standard_error": 0.009, "cells": 6}, "reuss_lower_bound_on_youngs_modulus_gpa": 51.753, "neighbours": {"Bi": {"O": {"number": 5.709, "median_distance_angstrom": 2.322}}, "Hf": {"O": {"number": 6.278, "median_distance_angstrom": 2.098}}, "Nb": {"O": {"number": 5.545, "median_distance_angstrom": 1.956}}, "O": {"Bi": {"number": 1.108, "median_distance_angstrom": 2.322}, "Hf": {"number": 0.278, "median_distance_angstrom": 2.098}, "Nb": {"number": 1.376, "median_distance_angstrom": 1.956}}}, "notes_on_the_results": {"remarks": ["Cell 1 gave no response to a field. The electrons didn't reach self-consistency.", "Cell 2 gave no response to a field. Its Born charges missed their sum rule by over 0.1 e an atom, as a stalled run's can, and it is left out.", "Cell 4 gave no response to a field. The electrons didn't reach self-consistency.", "HSE06's highest filled and lowest empty levels at Γ, which may be a defect's, lie 3.66, 3.71, 4.08, 3.99 eV apart in the cells. It puts the six levels on each side of the gap 0.90 eV further apart, on average, than r²SCAN does."]}, "run_times": ["melt and quench on the learned potential PET-MAD-S 1.6 (with VASP's single points, to correct its pressure), 6 runs (100 to 101 atoms): 10,911 to 14,157 s each on 4 vCPUs (AMD EPYC, Intel Xeon).", "r²SCAN+rVV10 relaxation in VASP, 6 runs (100 to 101 atoms): 651 to 1,829 s each on 16 vCPUs (AMD EPYC, Intel Xeon).", "r²SCAN response to a field in VASP, with no result, 2 runs: 6,465 to 8,384 s each on 16 vCPUs (AMD EPYC).", "r²SCAN+rVV10 elastic constants in VASP, 6 runs (100 to 101 atoms): 1,032 to 2,048 s each on 16 vCPUs (AMD EPYC, Intel Xeon).", "HSE06 levels in VASP, 4 runs (100 to 101 atoms): 288 to 379 s each on 16 vCPUs (AMD EPYC, Intel Xeon).", "r²SCAN optical spectrum in VASP, 4 runs (100 to 101 atoms): 1,030 to 1,299 s each on 16 vCPUs (AMD EPYC).", "r²SCAN response to a field in VASP, 2 runs (101 atoms): 1,422 to 8,030 s each on 16 vCPUs (AMD EPYC, Intel Xeon).", "r²SCAN response to a field in VASP (again, by damped steps, as the Born charges had missed their sum rule), with no result: 6,244 s on 16 vCPUs (Intel Xeon).", "r²SCAN response to a field in VASP (again, by damped steps, as the Born charges had missed their sum rule) (101 atoms): 3,561 s on 16 vCPUs (Intel Xeon).", "r²SCAN+rVV10 force constants in VASP (101 atoms): 770 s on 16 vCPUs (Intel Xeon)."]}